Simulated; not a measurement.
{"formula": "SrAuIn2", "space_group": "P2_1/m", "property": "optical response and colour of a metal", "method": {"name": "r²SCAN", "program": "dft", "known_error": "In our tests on 21 metals, its reflectance near 633 nm missed the measured one by 4 percentage points in the median, but by 19 to 28 in copper, TiN and AuAl₂, and in an earlier test by 38 in VN."}, "notes": ["The spectrum is that of independent particles, without local fields or spin–orbit coupling. The free electrons' damping isn't calculated, but taken as 0.1 eV. The transitions between bands are smeared by 0.1 eV, and their lifetimes, which would smooth peaks and dips, are left out.", "A reflectance is a flat surface's at normal incidence, and the colour is that of its mirror reflection in daylight. They and ε are means over polarisations. The film is free-standing and has that mean ε, and the sunlight is AM1.5G. The sphere is far smaller than the wavelength, and a value for a range is a mean over photon energy.", "r²SCAN puts the filled d bands of Au too high, so any transitions from them begin too low, in a true metal by some tenths of an eV.", "The lowest plasmon is taken as the first energy at which ε₁ rises through zero with an ε₂ under 2, or under 5 if that zero is sharp. The strongest peak of energy loss can lie far higher. Over 8 eV ε₁ often grazes zero, so the plasmon can be many eV wide, and another zero could have counted. Its energy hasn't been tested against measurement."], "caution": "The crystal's structure or ground state is in some doubt; see the notes after the results.", "structure": {"cell": {"a": 5.405, "b": 4.916, "c": 8.364, "beta": 96.2}, "sites": [["Sr", "2e", 0.0232, 0.25, 0.197], ["Au", "2e", 0.1837, 0.25, 0.6064], ["In", "2e", 0.486, 0.25, 0.9052], ["In", "2e", 0.6728, 0.25, 0.5551]], "relaxed_in": "r²SCAN", "starting_structure": "a calculated one from the Alexandria database"}, "values": {"unscreened_plasma_energy_of_free_electrons_eV": 3.6, "least_unscreened_plasma_energy_over_polarisations_eV": 2.75, "polarisation_of_plasmon_and_onset": "in the direction in which the crystal conducts best", "lowest_plasmon_eV": 10.53, "interband_onset_eV": null, "reflectance_percent": {"450 nm": 61, "550 nm": 63, "633 nm": 61, "650 nm": 61}, "permittivity_at_633_nm": {"ε1": -3.0, "ε2": 25}, "interband_ε2": {"0.5 eV": 47, "0.75 eV": 34, "1 eV": 29, "1.25 eV": 32, "1.5 eV": 26, "2 eV": 24, "3 eV": 11, "5 eV": 4.1}, "plasmonic_quality_−ε1/ε2_at_633_nm": 0.12, "colour_CIELAB": {"L*": 83, "a*": -1, "b*": 1, "C*": 2}, "sunlight_absorbed_by_an_opaque_piece_percent": 39, "daylight_through_a_10_nm_film_percent": 20, "width_of_hyperbolic_range_eV": 0.0, "absorption_of_a_small_sphere_in_water_um2_per_um3": {"400 to 700 nm": 15, "700 to 1350 nm": 4.4}, "mean_interband_ε2_from_800_to_2500_nm": 32}, "ground_state": {"method": "r²SCAN", "program": "dft", "energy_above_hull_meV_per_atom": 77, "magnetic_order": "none"}, "notes_on_the_results": {"notes": ["The free electrons' plasma energy is 3.60 eV (4.2 at 20° from a, 3.7 along b and 2.7 at 26° from c). The plasmon is given for light polarised in the direction in which the crystal conducts best. With the transitions between bands, the lowest plasmon lies at 10.53 eV, where that polarisation's ε₁ rises through zero and ε₂, with the free electrons' part, is 0.68.", "For light polarised in the direction in which the crystal conducts best, the ε₂ of the transitions between bands is already over 1 at 0.3 eV, the lowest energy that is looked at, so no onset is given. A clear window, in which it stays under 1 just above the plasmon, is looked for only where the plasmon lies under 5 eV.", "At 633 nm, by axis, ε is −11 + 22i at 3° from a, −5.2 + 25i nearly perpendicular to the ab plane and 6.8 + 28i along b. Depending on the polarisation, the reflectance runs from 56 to 65%, a contrast of 9 points.", "The absorption of a small sphere of it in water has no strong, clear peak between 0.5 and 5 eV, but rises to 125 μm² per μm³ by 5 eV. The sphere's plasmon needs ε₁ near −3.5 and a small ε₂.", "From 0.39 eV to 2.15 eV, ε₁ is negative for one polarisation and positive for another. But to count as hyperbolic it has to be larger in size than ε₂ in both, and no such range is 0.05 eV wide. Within that stretch it comes nearest at 1.78 eV, where ε is −11 + 24i along a and 12 + 25i along b.", "The remaining notes are on the crystal's structure and ground state.", "Another structure of this formula, one built by analogy with a form of CaAuIn₂, in space group Cmcm, lies 71 meV per atom below the crystal."]}, "run_times": {"this_property": ["r²SCAN single point with independent-particle optics (8 atoms, 294 k-points, 147-point k-mesh for the optics, 127 bands, k·p interpolation between the k-points): 2.3 min on 4 vCPUs (Intel Xeon)."]}}